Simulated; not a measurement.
{"formula": "CaAl2SiO6", "space_group": "Cc", "property": "orbital make-up of the electronic states", "method": {"name": "r²SCAN, with Löwdin's projections of the states", "program": "our DFT code", "known_error": "In our tests on 61 crystals, our DFT code and VASP agreed within 0.05 eV on a centre and 1 point on a share nine times in ten, but another choice of orbitals often changes a share by 10 to 60% of itself, and typically moves a centre by 0.1 eV, or by 0.3 for an early metal's d and 0.7 for a metal's p."}, "notes": ["Our DFT code projects the states on free atoms' orbitals, made orthogonal by Löwdin's method, and our own script averages over energy, so counts and shares are approximate.", "A shell's centre is the mean energy of the middle 80% of its filled states, over all its element's atoms, and its marks are the means around their 10% and 90% points. Its count includes its share of the bonds, so a formally empty shell has one too.", "What a shell has below the lowest energy that is counted, as in the 2s bands of N, O and F, is left out, so its count can be short.", "Energies are from the valence-band top, and states are counted down to −12 eV. A shell may have gaps between its marks, so its centre is a mean and needn't be a level. Weight in a distant band can pull a mark far out, and the centre too.", "The shares of the highest filled and the lowest empty state are means over any states that are degenerate with them. Those within 0.3 eV can differ, since a flatter band nearby can outweigh that state.", "The empty d shell of Ca is projected on for the shares, and not for the counts.", "The d shell of Ca is wide enough to take in part of the neighbours' states, so its weight in the filled states can be too high.", "The remaining notes are on the crystal's structure and ground state.", "The gap in r²SCAN is typically 20 to 30% too narrow, by our tests."], "caution": "Some of these results are doubtful; see the notes after them.", "values": {"filled_shells": {"Al 3p": {"electrons_per_atom": 0.7, "centre_eV": -3.42, "lower_mark_eV": -5.4, "upper_mark_eV": -1.4}, "Si 3p": {"electrons_per_atom": 0.9, "centre_eV": -5.21, "lower_mark_eV": -7.5, "upper_mark_eV": -2.4}, "O 2p": {"electrons_per_atom": 5.2, "centre_eV": -2.57, "lower_mark_eV": -5.8, "upper_mark_eV": -0.5}}, "shares_within_0.3_eV_of_the_valence_band_top_percent": {"O 2p": 94, "Ca 3d": 2, "Al 3p": 1, "the rest": 2}, "shares_within_0.3_eV_of_the_conduction_band_bottom_percent": {"Ca 3d": 10, "O 2p": 4, "Al 3p": 3, "Si 3p": 1, "the rest": 82}, "shares_of_the_highest_filled_state_percent": {"O 2p": 96, "Ca 3d": 1, "Al 3p": 1, "the rest": 2}, "shares_of_the_lowest_empty_state_percent": {"Ca 3d": 8, "O 2p": 2, "Al 3p": 2, "Si 3p": 1, "the rest": 87}}, "structure": {"cell": {"a": 9.631, "b": 8.631, "c": 5.268, "beta": 105.91}, "sites": [["Ca", "4a", 0, 0.1866, 0], ["Al", "4a", 0.0081, 0.4107, 0.5208], ["Al", "4a", 0.2972, 0.402, 0.9695], ["Si", "4a", 0.2223, 0.0963, 0.5418], ["O", "4a", 0.1065, 0.4266, 0.8833], ["O", "4a", 0.1402, 0.2576, 0.4626], ["O", "4a", 0.1626, 0.0111, 0.7714], ["O", "4a", 0.3737, 0.4742, 0.7329], ["O", "4a", 0.3719, 0.2226, 0.0802], ["O", "4a", 0.3973, 0.0898, 0.634]], "relaxed_in": "r²SCAN", "starting_structure": "a calculated one from the Materials Project"}, "ground_state": {"method": "r²SCAN", "program": "our DFT code", "energy_above_hull_meV_per_atom": 56, "magnetic_order": "none"}, "notes_on_the_results": {"notes": ["The rest of the states lies in shells that aren't named, such as most elements' outer s, or in no orbital, as between the atoms. At the conduction-band bottom it is so large that the named shells are a poor description. Most metals' empty p shells aren't projected on, so their neighbours' counts and shares take in part of that weight.", "The remaining notes are on the crystal's structure and ground state.", "Another structure of this formula, one from the Materials Project in space group C2, lies 36 meV per atom below the crystal."]}, "run_times": {"this_property": ["Our DFT code, r²SCAN single point with density of states, 2 runs (20 atoms, 80 k-points, 891-point k-mesh for the density of states): 37 to 42 s each on 16 vCPUs (AMD EPYC).", "Of these, the runs added for the analysis of the shells (methods run: r²SCAN) used 11 vCPU-minutes.", "Of these, the runs added for the analysis of the band edges (methods run: r²SCAN) used 9.9 vCPU-minutes.", "A calculation may also rest on runs that weren't added for it."]}}